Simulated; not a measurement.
{"formula": "C9H14Br2N4", "space_group": "P2_1/m", "property": "relaxed structure and formation energy", "method": {"name": "r²SCAN+rVV10", "program": "dft", "known_error": "On molecular and organic crystals with hydrogen in our tests, none with a Hubbard U, it put 14 formation energies 0.1 eV per atom below their measured enthalpies, and made volumes 5% too small, on average. Its competing phases and elements may have used any of our builds. Put on one zero, their energies agreed within 0.13 meV per atom in nine of ten, but about one magnetic run in fifty ended in another state."}, "notes": ["The hull is built from a list of measured and predicted phases of these elements, in the same method. Most of those were relaxed by a learned potential and then loosely by DFT, which in a few left the potential's cell as it was.", "The formation energy leaves out zero-point energy, which matters with so much hydrogen.", "The cohesive energy is relative to free atoms, and not to free molecules.", "An organic compound can lie far above the hull and still keep, since its bonds change only over high barriers.", "The groups are judged by their atoms' distances, and leave out bonds to metals.", "A label such as C1 counts that element's sites, in the structure's order.", "The formation energy is relative to graphite, H₂ molecules, N₂ molecules and solid Br₂.", "Our list of phases has no other structure of this formula, so none was compared.", "In a crystal of molecules, the gap in r²SCAN+rVV10 was typically 35 to 45% narrower than by G₀W₀ in our tests."], "values": {"formation_energy_eV_per_atom": -0.131, "energy_above_hull_meV_per_atom": 217, "cohesive_energy_eV_per_atom": 4.42, "band_gap_eV": 3.44, "gap_is_direct": true, "least_direct_gap_eV": 3.44, "density_g_per_cm3": 1.89, "volume_Å3_per_atom": 10.25, "magnetic_order": "none", "covalent_groups_of_non_metals_per_formula_unit": {"C9H14N4": 1}, "dimensions_of_bonding": 0, "is_polar": false, "nearest_neighbours_Å": {"C–H": 1.08, "C–N": 1.33, "H–Br": 2.58}, "neighbours": {"C1": "2 H at 1.09 and 1.10 Å (112° apart) and 2 N at 1.45 Å (N–C–N 110°)", "C2 and C5": "1 H at 1.08 Å, 1 C at 1.36 Å and 1 N at 1.38 Å (C–C–N 106 to 107°)", "C3": "3 H at 1.09 Å and 1 N at 1.46 Å", "C4": "1 H at 1.08 Å and 2 N at 1.33 and 1.34 Å (N–C–N 108°)", "H1, H2, H3, H4, H5, H6, H7 and H8": "1 C at 1.08 to 1.10 Å", "N1 and N2": "3 C at 1.33 to 1.46 Å", "Br1": "3 H (1 at 2.58 and 2 at 2.63 Å)", "Br2": "3 H (1 at 2.61 and 2 at 2.67 Å)"}, "lowest_mixture_of_other_formulas": [{"formula": "NH4Br", "space_group": "P-43m", "share_of_atoms": 0.414, "formation_energy_eV_per_atom": -0.6, "structure_is_from": "the Materials Project"}, {"formula": "C", "share_of_atoms": 0.31}, {"formula": "NH3", "space_group": "P2_13", "share_of_atoms": 0.276, "formation_energy_eV_per_atom": -0.365, "structure_is_from": "the Materials Project"}], "energy_above_that_mixture_meV_per_atom": 217}, "structure": {"cell": {"a": 4.583, "b": 11.171, "c": 11.652, "beta": 94.57}, "sites": [["C", "2e", 0.1581, 0.25, 0.1645], ["C", "4f", 0.335, 0.504, 0.8333], ["C", "4f", 0.3307, 0.0847, 0.6351], ["C", "4f", 0.3644, 0.083, 0.2846], ["C", "4f", 0.4759, 0.5965, 0.8897], ["H", "2e", -0.0124, 0.25, 0.2247], ["H", "2e", 0.0663, 0.25, 0.0748], ["H", "4f", 0.1761, 0.0603, 0.8592], ["H", "4f", 0.1803, 0.1468, 0.6714], ["H", "4f", 0.2144, 0.0326, 0.5667], ["H", "4f", 0.2471, 0.1042, 0.3589], ["H", "4f", 0.4563, 0.6334, 0.9746], ["H", "4f", 0.4885, 0.6337, 0.3983], ["N", "4f", 0.3356, 0.1435, 0.1851], ["N", "4f", 0.4392, 0.0027, 0.726], ["Br", "2e", 0.8393, 0.25, 0.8646], ["Br", "2e", 0.8461, 0.25, 0.4376]], "relaxed_in": "r²SCAN+rVV10", "before_relaxation": {"source": "a measured one from the Crystallography Open Database", "space_group": "P2_1/m", "cell": {"a": 4.731, "b": 11.386, "c": 11.842, "beta": 93.67}, "sites": [["C", "2e", 0.2048, 0.25, 0.1615], ["C", "4f", 0.3255, 0.5023, 0.8298], ["C", "4f", 0.3604, 0.0872, 0.6375], ["C", "4f", 0.3825, 0.0849, 0.2809], ["C", "4f", 0.442, 0.5939, 0.8855], ["H", "2e", 0.0447, 0.25, 0.2088], ["H", "2e", 0.1319, 0.25, 0.0831], ["H", "4f", 0.1919, 0.049, 0.8564], ["H", "4f", 0.2236, 0.1412, 0.664], ["H", "4f", 0.2803, 0.0466, 0.572], ["H", "4f", 0.2796, 0.1022, 0.3431], ["H", "4f", 0.4047, 0.6186, 0.9579], ["H", "4f", 0.4742, 0.6296, 0.382], ["N", "4f", 0.3731, 0.1447, 0.1841], ["N", "4f", 0.4388, 0.0023, 0.7264], ["Br", "2e", 0.8509, 0.25, 0.8716], ["Br", "2e", 0.8681, 0.25, 0.4306]]}}, "measured": ["Measured at 298 K: a = 4.731 Å, b = 11.386 Å, c = 11.842 Å and β = 93.67° (Liu et al., Acta Crystallographica E, 2009; COD 2222869). The relaxed volume is 6.6% smaller. In the measured cell, the relaxed fractional coordinates put every atom but H within 0.23 Å of its measured place, and every H within 0.36 Å. A measured place of H is often rough, above all where it was found with X-rays, which hardly see H and put it too near the atom that it is bonded to."], "notes_on_the_results": {"notes": ["DFT reaches this structure both by itself and after a learned potential has taken the relaxation's first steps. No distortion of lower symmetry was looked for, except any that an order of spins or orbitals brings, so the crystal may be unstable against one.", "Its volume ends 7% smaller than in the measured structure from which it began. The calculation leaves out thermal and zero-point expansion.", "The strongest bonds, judged by their lengths, form separate C₉H₁₄N₄ groups and single Br atoms, and the shortest contact between those is H–H at 2.31 Å. That joins two of one kind of part, and not parts of different kinds. Between atoms other than H it is C–Br at 3.30 Å.", "No moments survive from a start with parallel spins.", "The band gap is direct, at Γ. The valence bands are as high at the zone-boundary point k = (0, 0.5, 0.5), to within 0.01 eV. Here k is in the reciprocal axes of the conventional cell."]}, "run_times": {"relaxation_and_ground_state": ["The learned potential PET-MAD, first guess at the structure, which DFT may not use (58 atoms): 31 s on 4 vCPUs (AMD EPYC).", "r²SCAN+rVV10 single point, 2 runs (58 atoms, 20 k-points, spin-polarised): 11 to 15 s each on 16 vCPUs (AMD EPYC).", "r²SCAN+rVV10 relaxation, 4 runs (58 atoms): from 17 s (12 k-points, 8 steps) to 22 s (20 k-points, 11 steps) on 16 vCPUs (AMD EPYC), summing to 74 s.", "r²SCAN+rVV10 single point with band energies, 2 runs (58 atoms, 20 k-points): 10 s (bands at 16 k-points) and 20 s (bands at 68 k-points) on 16 vCPUs (AMD EPYC).", "Together these used 37 vCPU-minutes."]}}